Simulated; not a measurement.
{"formula": "Y2Ge2O7", "space_group": "Fd-3m", "property": "Bader charges", "method": {"name": "r²SCAN, with Bader's analysis of the density", "program": "our DFT code", "known_error": "In our tests on over 100 crystals, our DFT code's and VASP's mean charges of an element differed by 0.01 e in the median, and by about 0.3 e at most, in perchlorates, where our DFT code's match a calculation with all the electrons."}, "notes": ["Sites are numbered by element in the order of the structure's list, and are given only where an element's atoms differ by 0.05 e or more.", "A Bader charge is not an oxidation state: in a salt it's usually smaller, and in an alloy it also counts how the atoms share the space.", "Our own script averages the atoms' charges, and gives any maximum of the density on a bond between two like atoms of a non-metal or metalloid to those atoms.", "The remaining notes are on the crystal's structure and ground state.", "The gap in r²SCAN is typically 20 to 30% too narrow, by our tests."], "values": {"mean_charges_e": {"Y": 2.25, "Ge": 2.55, "O": -1.37}, "charges_of_unlike_sites_e": {"O1": -1.44, "O2": -1.36}, "mean_basin_volumes_Å3": {"Y": 11.9, "Ge": 6.2, "O": 12.2}}, "structure": {"origin_choice": 2, "cell": {"a": 9.915}, "sites": [["Y", "16c", 0, 0, 0], ["Ge", "16d", 0.5, 0.5, 0.5], ["O", "8a", 0.125, 0.125, 0.125], ["O", "48f", 0.4236, 0.125, 0.125]], "relaxed_in": "r²SCAN", "starting_structure": "a calculated one from the Materials Project"}, "ground_state": {"method": "r²SCAN", "program": "our DFT code", "energy_above_hull_meV_per_atom": 0, "magnetic_order": "none"}, "run_times": {"this_property": ["Our DFT code, r²SCAN single point with Bader charges (22 atoms, 6×6×6 k-mesh): 19 s on 4 vCPUs (AMD EPYC)."]}}